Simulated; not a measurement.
{"formula": "Sr2RhTaO6", "space_group": "I4/m", "property": "point defect", "of": {"defect": "Ta on Rh's site"}, "method": {"name": "r²SCAN supercell at one k-point, searched from several starting structures in PBEsol, corrected for its size, and set against HSE06's band edges", "program": "VASP 6.6.1, with our DFT code for the band edges and the permittivity, and pydefect 0.10.1 for the correction"}, "notes": ["Charges from +2 to 0 were calculated, in a supercell of 60 atoms whose images lie 9.7 Å apart. There, at one mean-value k-point, away from Γ, VASP relaxed nine defect structures with PBEsol, and then, with r²SCAN, the best at each charge that the defect held. A relaxation stops, often at its first step in the second functional, once it is predicted to gain under 4 meV more in the first or 8 meV in the second, and that gain is counted. One that runs out of steps may have up to 50 meV left. The size correction (after Kumagai and Oba) uses a static permittivity of 18 to 21 by axis.", "Where Ta has a partly filled d or f shell, its levels are less sure, since r²SCAN misplaces such a shell.", "Only the nearest neighbours are listed, so longer bonds may be left out. In such a compound of Rh and Ta, HSE06's gap may be too wide as well as too narrow, and the levels' depths err with it. The edges' error also passes into the formation energies of charged states, and of those with a shallow or localised carrier.", "The remaining notes are on the crystal's structure and ground state.", "In our tests on compounds of Rh, Ir, Pd, Pt or Au with oxygen or a halogen, the gap in r²SCAN was typically 30 to 50% narrower than HSE06's, which may itself be too wide."], "caution": "Some of these results are doubtful; see the notes after them.", "values": {"host_band_gap_eV": 3.02, "stable_charges": [2, 1, 0], "further_charges_may_be_stable": true, "transition_levels": [{"charges": "+2/+1", "above_valence_band_eV": 2.65, "below_conduction_band_eV": 0.37, "kind": "electron localised at the defect"}, {"charges": "+1/0", "above_valence_band_eV": null, "below_conduction_band_eV": null}], "formation_energy_with_fermi_level_at_valence_band_top_eV": {"+2": -2.62, "+1": 0.03, "0": null}, "formation_energy_with_fermi_level_in_mid_gap_eV": 0.4, "growth_for_these_energies": {"favours_the_defect": "most", "chemical_potentials_from_elements_at_0_K_eV": {"Ta": -7.47, "Rh": 0.0}, "in_equilibrium_with": ["elemental Rh", "solid Sr₅Ta₄O₁₅ from the Materials Project"]}, "opposite_growth": {"chemical_potentials_from_elements_at_0_K_eV": {"Ta": -9.65, "Rh": -0.82}, "in_equilibrium_with": ["O₂ gas at 1000 K and 1 bar", "solid Sr₆Rh₅O₁₅ from the Materials Project", "solid Sr₃Rh₁₆O₃₂ from the Materials Project"], "adds_to_formation_energy_eV": 1.36}, "unpaired_electrons": {"+2": 0, "+1": 1}, "capture_of_a_carrier": {"charge_before": 1, "captures": "hole", "zero_phonon_line_eV": 2.65, "relaxation_energy_eV": 0.82, "mean_phonon_energy_meV": 80, "huang_rhys_factor": 10.3, "classical_barrier_to_nonradiative_capture_eV": 1.02, "emission_peak_if_radiative_eV": 1.83, "emission_width_at_300_K_eV": 0.63}}, "structure": {"cell": {"a": 5.593, "c": 8.001}, "sites": [["Sr", "4d", 0, 0.5, 0.25], ["Rh", "2a", 0, 0, 0], ["Ta", "2b", 0, 0, 0.5], ["O", "4e", 0, 0, 0.2534], ["O", "8h", 0.2157, 0.2913, 0]], "relaxed_in": "r²SCAN", "starting_structure": "a calculated one, made by putting other elements into a structure from the Materials Project or the Crystallography Open Database and relaxing it with the learned potential PET-OMat"}, "ground_state": {"method": "r²SCAN", "program": "our DFT code", "energy_above_hull_meV_per_atom": 0, "magnetic_order": "none"}, "notes_on_the_results": {"notes": ["Aligned by the mean electrostatic potential, HSE06's valence-band top lies 0.98 eV below r²SCAN's, and its conduction-band bottom 0.54 eV above r²SCAN's, whose gap is 1.50 eV with the supercell's settings. These values leave out spin–orbit coupling, which narrows the ground state's gap by 0.04 eV. Unless it is said below, a deep level stays put while those edges move, so its depth changes by that edge's shift.", "At the level (+2/+1) the electron is localised on a single Rh (one with 6 O neighbours). Its energy is taken from the orbital that it fills, in the distorted cell with that orbital empty, since r²SCAN would spread it out, and moves with the conduction-band bottom from r²SCAN to HSE06. The level (+1/0) isn't given: a further electron may well be held like the one before it, but this method can't show how deeply. It isn't known whether the defect can turn negative.", "At a charge of +2, it has 6 O at 1.97 Å, where Rh had 6 O at 2.03 Å. At a charge of +1 the defect has the localised electron. 61% of its orbital is on one Rh, with 14% in all on two O nearby. The Rh's 6 bonds to O, of 2.02 Å, lengthen by between 0.03 and 0.15 Å.", "At a charge of +1 the defect can capture a hole from the valence-band top, which frees 2.65 eV. The atoms then move, by 1.8 amu^½ Å in mass-weighted distance, and give 0.82 eV to phonons, so the emission peaks at 1.83 eV. Of that relaxation, 0.22 eV is the correction for the cell's size, mostly for the ions' polarisation beyond it. The motion and its forces are only those within the cell. By the forces that set off that motion, the phonons' mean energy is 80 meV, and so the Huang–Rhys factor is 10. That makes the band 0.60 eV wide at half its height in the cold, and 0.63 eV at 300 K. The two states' parabolas cross 1.0 eV up, which is the classical barrier to capture without light. Any error in HSE06's gap passes into these energies. Stiff modes rule the phonons' mean energy, so the Huang–Rhys factor is a lower bound. The hole is taken from its band's edge, though by this method it first traps itself in this crystal, by 0.22 eV, which would lower the zero-phonon line by as much. In our tests in GaN, this method's emission peaks were 0.15 to 0.9 eV too low.", "By this method an electron also traps itself in the perfect crystal, by 0.18 eV, so no more than the rest of its depth binds it to the defect.", "These numbers aren't settled, and are only for information. With the Fermi level at the valence-band top, the formation energy came out at 3.03 eV or less at a charge of 0. A bound isn't a run's energy, but that of the next charge with a weakly bound carrier added.", "O₂ is taken as no richer than at 1000 K and 1 bar, and all else is at 0 K. With the Fermi level less than 1.31 eV above the valence-band top its energy is below zero, so it would form until it had pushed the Fermi level back.", "Another form of this crystal is 1 meV per atom lower, so this one may be unstable to a distortion that this supercell can't hold."], "on_the_method": {"known_error": "This sort of defect wasn't checked systematically, but donors' levels deeper than 0.1 eV were 0.4 eV from measured ones on average, and anion vacancies' 0.6 eV; formation energies were 0.5 eV off for Schottky and Frenkel pairs, nearly all in halides, and a like calculation of neutral oxygen vacancies was 0.8 eV off."}}, "run_times": {"this_property": ["Our DFT code, HSE06 single point with band energies (10 atoms, 4×4×4 k-mesh, bands at 3 k-points): 24 s on 16 vCPUs (AMD EPYC).", "Our DFT code, r²SCAN single point with band energies (10 atoms, 6×6×6 k-mesh, bands at 4 k-points): 12 s on 4 vCPUs (AMD EPYC).", "Our DFT code, r²SCAN DFPT Γ-point phonons, permittivity and Born charges with their ground state (10 atoms, 5×5×5 k-mesh, further k-points of its own for the field's response): 26 s on 16 vCPUs (AMD EPYC).", "pydefect, finite-size charge corrections, 13 runs: 2 to 3 s each on 4 vCPUs (AMD EPYC), summing to 30 s.", "Its runs, timed or not, include those on the perfect crystal, and any on an element, but not those behind its hull of competing phases."]}}